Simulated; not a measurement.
{"formula": "LaPtSi2", "space_group": "Cmcm", "property": "Bader charges", "method": {"name": "r²SCAN, with Bader's analysis of the density", "program": "our DFT code", "known_error": "In our tests on over 100 crystals, our DFT code's and VASP's mean charges of an element differed by 0.01 e in the median, and by about 0.3 e at most, in perchlorates, where our DFT code's match a calculation with all the electrons."}, "notes": ["Sites are numbered by element in the order of the structure's list, and are given only where an element's atoms differ by 0.05 e or more.", "A Bader charge is not an oxidation state: in a salt it's usually smaller, and in an alloy it also counts how the atoms share the space.", "Our own script averages the atoms' charges, and gives any maximum of the density on a bond between two like atoms of a non-metal or metalloid to those atoms.", "Electrons between the atoms, as in an electride, count as an atom's unless the density has a maximum there.", "The values leave out spin–orbit coupling."], "structure": {"cell": {"a": 4.366, "b": 16.894, "c": 4.271}, "sites": [["La", "4c", 0, 0.1057, 0.25], ["Pt", "4c", 0, 0.3192, 0.25], ["Si", "4c", 0, 0.4637, 0.25], ["Si", "4c", 0, 0.751, 0.25]], "relaxed_in": "r²SCAN", "starting_structure": "a calculated one from the Materials Project"}, "values": {"mean_charges_e": {"La": 1.56, "Pt": -1.9, "Si": 0.17}, "charges_of_unlike_sites_e": {"Si1": -0.5, "Si2": 0.85}, "mean_basin_volumes_Å3": {"La": 21.1, "Pt": 24.3, "Si": 16.7}}, "ground_state": {"method": "r²SCAN", "program": "our DFT code", "energy_above_hull_meV_per_atom": 0, "magnetic_order": "none"}, "run_times": {"this_property": ["Our DFT code, r²SCAN single point with Bader charges (8 atoms, 512 k-points): 14 s on 4 vCPUs (AMD EPYC)."]}}